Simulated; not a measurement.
{"material": "amorphous Hf₄₀Zr₄₀Ba₂₀ oxide", "nominal_atomic_percent": {"Ba": 7.14, "Hf": 14.29, "O": 64.29, "Zr": 14.29}, "how_its_cells_were_made": "The learned potential PET-MAD-S 1.6 cooled 6 melts of about 98 atoms (starting temperature 4300 to 4500 K) at 96 to 99 K/ps, with its pressure corrected to DFT's, to 45% of their starting temperature, and then to 300 K in a few ps. VASP, in r²SCAN+rVV10 without spin, then relaxed each glass's atoms and volume at 0 K. Springs kept the hot anions from pairing. So fast a quench leaves more disorder than a real glass has, and the composition may really crystallise or unmix.", "cells": 6, "density": {"method": "The volume that VASP's r²SCAN+rVV10 gave after the learned potential's quench.", "known_error": "It was 4% from the measured density (root mean square) in 45 oxide glasses and dense films.", "g_per_cm3": 6.85}, "thermal_conductivity": {"method": "Calculated by the harmonic theory of Allen and Feldman, in r²SCAN+rVV10 without spin, by our plane-wave PAW DFT code. That relaxed each cell's atoms again at its volume, to 0.003 eV/Å, and found its force constants by perturbation theory, at 500 eV and Γ. They were interpolated to 4×4×4 wavevectors, with the long-ranged forces of the Born charges. A mode's diffusivity sums its couplings to the others by the heat flux, and we gave that sum's delta function a Gaussian's standard deviation of 1 to 1.1 meV, which is four spacings of the lower half of the modes. The modes have Bose–Einstein statistics, and the structure is frozen at every temperature. Anharmonicity, the long free paths of sound waves, any electrons' heat and a film's interfaces are left out.", "known_error": "It usually reads low, and it failed its check on films. For about 55 bulk oxide glasses at room temperature, it gave a median 0.8 of the measured value, and 0.65 to 1.1 for eight in ten. About a quarter of those were measured as diffusivities, which we multiplied by our own heat capacities. For 19 oxide and nitride films the median was 0.8 too, but that range was 0.5 to 1.6, and it predicted the changes between one laboratory's films no better than assuming none. In–Zn and In–Ga–Zn oxides read 0.45 to 0.75, and no oxide of Hf or Zr could be checked. Other temperatures are nearly unchecked, and the cold values can be much lower still, as Si₃N₄'s was at 100 K.", "numerical_tests": "In tests on three to fourteen oxide cells each, other k-points, a higher cutoff or HSE06 moved the value at 300 K by under 2%. Twice the atoms moved Al₂O₃'s by 2%, and SiO₂'s by −1 ± 8%. VASP's force constants, with our own sum, agreed within 3% in two cells.", "cautions": ["Some of these results are doubtful; see the notes after them."], "at_300_k_w_per_m_k": 0.711, "its_standard_error_over_the_cells": 0.01, "by_cell_at_300_k_w_per_m_k": {"1": 0.743, "2": 0.704, "3": 0.674, "4": 0.723, "5": 0.696, "6": 0.724}, "thermal_diffusivity_at_300_k_mm2_per_s": 0.313, "by_temperature_w_per_m_k": {"100 K": 0.362, "150 K": 0.494, "200 K": 0.592, "250 K": 0.662, "300 K": 0.711, "400 K": 0.771, "500 K": 0.804, "600 K": 0.824}, "notes_on_the_results": {"cautions": ["In cell 2, some interpolated modes away from Γ are imaginary, and are left out."]}}, "minimum_thermal_conductivity": {"method": "Cahill and Pohl's formula, for comparison, with the speeds of sound from Voigt's averages of VASP's r²SCAN+rVV10 elastic constants. For those a learned potential proposed how the ions follow a strain.", "known_error": "For about 75 oxides and nitrides, the value at 300 K was a median 1.0 times the measured one, and 0.7 to 1.6 for eight in ten. Such cells' Young's moduli average about a fifth under the measured ones, so the speeds are probably a tenth low.", "longitudinal_and_transverse_speeds_km_per_s": [4.61, 2.39], "at_300_k_w_per_m_k": 0.81, "at_high_temperature_w_per_m_k": 0.89}, "thermodynamics": {"method": "Our harmonic sums over the same r²SCAN+rVV10 modes of our DFT code, at constant volume.", "known_error": "They weren't checked against measurements. They leave out anharmonicity, expansion, the glass transition and the configurational entropy.", "heat_capacity_j_per_g_k": {"100 K": 0.147, "150 K": 0.215, "200 K": 0.267, "250 K": 0.304, "300 K": 0.332, "400 K": 0.366, "500 K": 0.385, "600 K": 0.396}, "vibrational_entropy_at_300_k_j_per_k_and_mole_of_atoms": 21.8, "zero_point_energy_mev_per_atom": 63.2}, "vibrations": {"method": "Our sums over the same harmonic r²SCAN+rVV10 modes and Allen–Feldman diffusivities of our DFT code, with the cells pooled. A participation ratio is 1 where all atoms share a mode's energy equally.", "known_error": "They weren't checked against measurements. In four cells of various glasses, VASP's wavenumbers agreed within about 5 cm⁻¹ (root mean square). So small a cell describes the lowest band poorly, and overstates a localised mode's participation ratio.", "columns": ["per cent of the modes", "their mean diffusivity in mm²/s", "per cent of the conductivity at 300 K", "their mean participation ratio at Γ", "per cent of the infrared intensity at Γ, by the Born charges of every cell"], "by_wavenumber_per_cm": {"0 to 50": [2.6, 0.659, 7.1, 0.16, 0.2], "50 to 100": [9.9, 0.42, 16.8, 0.2, 1.2], "100 to 150": [10.2, 0.348, 14.1, 0.28, 2.1], "150 to 200": [8.8, 0.285, 9.7, 0.34, 3.4], "200 to 250": [8.6, 0.27, 8.6, 0.37, 6.0], "250 to 300": [7.6, 0.265, 7.2, 0.35, 10.7], "300 to 350": [7.1, 0.279, 6.6, 0.36, 14.1], "350 to 400": [6.8, 0.294, 6.3, 0.34, 15.3], "400 to 450": [7.0, 0.291, 5.9, 0.32, 14.4], "450 to 500": [7.2, 0.279, 5.4, 0.31, 11.2], "500 to 550": [6.7, 0.263, 4.4, 0.29, 8.6], "550 to 600": [5.4, 0.241, 2.9, 0.26, 5.4], "600 to 650": [2.9, 0.267, 1.6, 0.25, 2.1], "650 to 700": [3.4, 0.281, 1.7, 0.28, 2.1], "700 to 750": [3.1, 0.213, 1.1, 0.19, 1.7], "750 to 800": [2.1, 0.114, 0.4, 0.12, 0.9], "800 to 850": [0.5, 0.055, 0.0, 0.04, 0.4], "850 to 900": [0.1, 0.014, 0.0, 0.03, 0.1]}}, "dielectric_response": {"method": "Perturbation theory in r²SCAN+rVV10 by our DFT code, on a shifted 2×2×2 mesh, with the ions' part from the harmonic modes at Γ. One soft mode can dominate that part in a cell, so these are medians over every cell.", "known_error": "These weren't themselves checked against measurements. In 356 oxide cells both constants were a median 2% above those of a method in VASP, whose static constant erred by about 25% against measured oxides. That one was 1.6 to 1.8 times too high for five of nine films with much La or Zr, and only 0.4 to 0.6 of the four highest measured constants, those of Nb₂O₅, SrTa₂O₆, LaLuO₃ and a bismuth borate.", "electronic_dielectric_constant": 4.15, "static_dielectric_constant": 19.9, "mean_born_charges_e": {"Ba": 2.85, "Hf": 4.82, "O": -2.46, "Zr": 4.87}}, "run_times": ["r²SCAN+rVV10 relaxation, perturbation theory with a field and Allen–Feldman sums in our DFT code, 6 runs (98 atoms): 520 to 902 s each on 16 vCPUs (AMD EPYC)."]}